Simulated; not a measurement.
{"formula": "C2H3KN8O2", "space_group": "P-1", "property": "Seebeck coefficient against doping and temperature", "of": {"carriers": "electrons"}, "method": {"name": "Boltzmann equation at a constant relaxation time, on HSE06's bands with spin–orbit coupling, as our own script fitted them to its levels and r²SCAN's", "program": "The DFT code and BoltzTraP2 26.3.1", "known_error": "In our only tests with gaps over 1 eV in r²SCAN, on three oxides and TiCoSb, whose gaps reach 2.2 eV, it fell short of all 14 measured coefficients, typically by a third. Our checks add no k-points between the lines that a note describes, so a value can occasionally be off by several times what they show, above all where many bands cross near an edge, as in a supercell."}, "notes": ["Each mass is that of one parabolic band with as many electrons and the same conductivity or Seebeck coefficient.", "The values without an axis are for grains of all orientations side by side. In so low a symmetry the axes are the conductivity's principal ones, which are found anew at each doping and temperature.", "While one sign of carrier conducts, the coefficient depends on how the relaxation time changes with energy, and not on its length. The second set of values has scattering in proportion to the density of states, which in doped crystals missed measurements by more, nearly always falling short, and sometimes had the wrong sign.", "The highest power factor is sought among the dopings of 10¹⁷ to 10²¹ per cm³ that give the coefficient the carriers' own sign, and leave the Fermi level within 0.5 eV of the gap.", "Doping only moves the Fermi level in the static crystal's bands, which is crude at 10²¹ per cm³. Phonon drag and polarons are left out, and whether the crystal can be so doped or so heated isn't calculated.", "The remaining notes are on the crystal's structure and ground state.", "The gap in r²SCAN+rVV10 is typically 20 to 30% too narrow, by our tests."], "caution": "The crystal's structure or ground state is in some doubt; see the notes after the results.", "values": {"net_doping_per_cm3": [1e+18, 1e+19, 1e+20, 1e+21], "seebeck_coefficient_microvolt_per_K": {"300 K": [-639, -441, -246, -75], "600 K": [-710, -512, -314, -120], "900 K": [-744, -546, -347, -149]}, "seebeck_coefficient_with_scattering_by_density_of_states_microvolt_per_K": {"300 K": [-589, -391, -197, -28], "600 K": [-664, -466, -268, -75], "900 K": [-706, -508, -309, -110]}, "seebeck_coefficient_by_axis_microvolt_per_K": {"best conducting": {"300 K": [-637, -439, -245, -73], "600 K": [-708, -509, -312, -118], "900 K": [-742, -543, -345, -146]}, "second": {"300 K": [-635, -437, -243, -69], "600 K": [-705, -507, -309, -116], "900 K": [-741, -542, -344, -148]}, "third": {"300 K": [-660, -462, -268, -97], "600 K": [-736, -538, -340, -146], "900 K": [-765, -567, -368, -166]}}, "conductivity_over_relaxation_time_1e18_per_ohm_m_s": {"300 K": [0.011, 0.11, 1.0, 8.0], "600 K": [0.007, 0.07, 0.68, 5.3], "900 K": [0.0046, 0.046, 0.45, 3.7]}, "conductivity_over_relaxation_time_by_axis_1e18_per_ohm_m_s": {"best conducting": {"300 K": [0.023, 0.23, 2.2, 17], "600 K": [0.015, 0.15, 1.4, 11], "900 K": [0.0095, 0.095, 0.93, 7.5]}, "second": {"300 K": [0.0069, 0.069, 0.67, 4.9], "600 K": [0.0043, 0.043, 0.42, 3.2], "900 K": [0.0028, 0.028, 0.27, 2.2]}, "third": {"300 K": [0.0027, 0.027, 0.27, 2.5], "600 K": [0.0021, 0.021, 0.21, 1.8], "900 K": [0.0016, 0.016, 0.15, 1.3]}}, "fermi_level_above_the_conduction_band_bottom_eV": {"300 K": [-0.13, -0.07, -0.01, 0.09], "600 K": [-0.33, -0.21, -0.09, 0.05], "900 K": [-0.55, -0.37, -0.19, 0.01]}, "conductivity_mass_in_electron_masses": {"300 K": [2.6, 2.6, 2.7, 3.5], "600 K": [4.0, 4.0, 4.1, 5.3], "900 K": [6.1, 6.1, 6.2, 7.6]}, "seebeck_mass_in_electron_masses": {"300 K": [3.1, 3.1, 3.1, 2.6], "600 K": [2.7, 2.7, 2.6, 2.3], "900 K": [2.3, 2.3, 2.3, 2.0]}, "highest_power_factor_over_relaxation_time_1e10_W_per_m_K2_s": {"300 K": 7.6, "600 K": 9.7, "900 K": 9.0}, "doping_at_that_power_factor_per_cm3": {"300 K": 3e+20, "600 K": 4e+20, "900 K": 6e+20}, "seebeck_coefficient_at_that_power_factor_microvolt_per_K": {"300 K": -164, "600 K": -190, "900 K": -198}, "gap_of_these_bands_eV": 3.69}, "structure": {"cell": {"a": 4.584, "b": 6.789, "c": 11.375, "alpha": 83.32, "beta": 86.68, "gamma": 74.77}, "sites": [["K", "2i", 0.0827, 0.2133, 0.1132], ["C", "2i", 0.411, 0.7886, 0.5309], ["C", "2i", 0.4933, 0.2531, 0.6771], ["O", "2i", 0.2426, 0.3794, 0.8863], ["O", "2i", 0.3624, 0.8191, 0.0261], ["N", "2i", 0.2197, 0.3715, 0.6593], ["N", "2i", 0.2294, 0.8797, 0.616], ["N", "2i", 0.3312, 0.3339, 0.4262], ["N", "2i", 0.3304, 0.8239, 0.4141], ["N", "2i", 0.3581, 0.3183, 0.3092], ["N", "2i", 0.364, 0.8109, 0.2178], ["N", "2i", 0.3823, 0.808, 0.7156], ["N", "2i", 0.4981, 0.2544, 0.8805], ["H", "2i", 0.0889, 0.4284, 0.7281], ["H", "2i", 0.1218, 0.9282, 0.3951], ["H", "2i", 0.1439, 0.4061, 0.5751]], "relaxed_in": "r²SCAN+rVV10", "starting_structure": "a measured one from the Crystallography Open Database"}, "ground_state": {"method": "r²SCAN+rVV10", "program": "dft", "energy_above_hull_meV_per_atom": 365, "magnetic_order": "none"}, "notes_on_the_results": {"notes": ["The bands are r²SCAN's, corrected by a fit to HSE06's own levels at 40 k-points. Near the edges the fit misses a point that is left out of it by about 2 meV, on average.", "The bands have a gap of 3.69 eV, against a gap of 2.83 eV in r²SCAN with spin–orbit coupling.", "Within 0.3 eV of their bottom, the conduction bands have minima at the zone-boundary point k = (0.5, 0, 0.5) (one valley) and at the zone-boundary point k = (0.5, 0.5, 0.5) (one valley, 0.19 eV higher). Here k is in the reciprocal axes of the conventional cell. Valleys with a barrier of under 15 meV between them count as one. Where two bands cross, the interpolation can make the crossing look like a valley.", "The sums count the calculated bands' states within 1.2 eV of the band edges, with BoltzTraP2's limit on the Fermi function's argument (fd._FD_XMAX) set to 60. For the second set, our script finds the mean squared velocity at each energy in bins of 0.005 meV, on up to eight randomly shifted k-meshes.", "BoltzTraP2 interpolated the bands from 1,108 k-points that symmetry leaves distinct, and misses further points near the edges by about 1 meV. The crystal's lattice planes lie up to 11.3 Å apart, so each k-point near a band edge was put on a line of 16 across the zone, at right angles to those planes. As a check, the sums were repeated with lines of half as many, and with a Fourier series that is smoother from one line to the next, each time with other random shifts. That changes the given tables of Seebeck coefficients and conductivities by 1% or less, with a coefficient's size taken as at least 86 μV/K and at most 500.", "The remaining notes are on the crystal's structure and ground state.", "Its volume ends 5% smaller than in the measured structure from which it began."]}, "run_times": {"this_property": ["r²SCAN single point, 2 runs (32 atoms): 8 s (30 k-points) and 15 s (128 k-points) on 16 vCPUs (AMD EPYC).", "r²SCAN single point with band energies, 3 runs (32 atoms, 30 k-points): from 6 s (bands at 15 k-points) to 14 s (bands at 130 k-points) on 16 vCPUs (AMD EPYC), summing to 28 s.", "r²SCAN+SOC single point with band energies, 3 runs (32 atoms, 30 k-points): from 16 s (bands at 10 k-points) to 55 s (bands at 106 k-points) on 16 vCPUs (AMD EPYC), summing to 2.0 min.", "Gaussian-process model of a hybrid's correction to the bands, 3 runs: 1 s each on 4 vCPUs (Intel Xeon), summing to 3 s.", "HSE06+SOC single point with band energies, 3 runs (32 atoms, 16 k-points, light settings): from 69 s (bands at 12 k-points) to 78 s (bands at 9 k-points) on 32 vCPUs (AMD EPYC), summing to 3.6 min.", "r²SCAN+SOC single point with band energies, 9 runs (32 atoms, 30 k-points, bands at 108 k-points): 48 s to 3.5 min each on 16 vCPUs (Intel Xeon), summing to 20 min.", "BoltzTraP2, band interpolation and Boltzmann transport, 3 runs (32 atoms, 5 bands): from 5 s (556 irreducible k-points) to 28 s (1,108 irreducible k-points) on 4 vCPUs (AMD EPYC), summing to 53 s.", "BoltzTraP2, band interpolation and search for valleys (32 atoms, 5 bands, 142 irreducible k-points): 3 s on 4 vCPUs (AMD EPYC).", "Together these used 8.0 vCPU-hours."]}}